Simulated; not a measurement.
{"formula": "Li4GdOsO6", "space_group": "C2", "property": "refractive index and optical absorption", "method": {"name": "r²SCAN by independent particles, moved to HSE06's gap, without excitons, local fields, phonons or spin–orbit coupling", "program": "dft", "known_error": "We have no test on magnets, and in our tests on 54 other crystals with direct gaps over 1.2 eV, it missed the refractive index measured below the gap by 3% on average."}, "notes": ["In a magnet one shift for all transitions is crude, and those within an ion's own shell, which colour many such crystals, are missing. If p, d or f levels of Os form a band edge, spin–orbit coupling mixes them, which can brighten a weak or forbidden transition, though not one that parity forbids, and can shrink the spread between polarisations. r²SCAN misplaces the f levels of Gd, so the transitions from or to them are unreliable.", "Spin–orbit coupling, which is left out, may change the gap and this spectrum.", "The onsets share the error of HSE06's gap. In our one test on a magnet of a 4d or 5d metal HSE06's gap was about 2 eV wider than the measured one, and in 44 magnetic insulators of 3d metals it missed by 0.7 eV on average.", "The remaining notes are on the crystal's structure and ground state.", "With spin–orbit coupling a gap in r²SCAN is usually too narrow, so it needn't be nearer the real one than the gap without.", "The magnetic orders were compared without spin–orbit coupling, which is strong on Os, and can change which is lowest.", "r²SCAN can choose the wrong magnetic order, or give one to a crystal that really has none."], "caution": "The crystal's structure or ground state is in some doubt; see the notes after the results.", "structure": {"cell": {"a": 5.332, "b": 9.603, "c": 5.162, "beta": 106.98}, "sites": [["Li", "2a", 0, 0, 0], ["Li", "2a", 0, 0.2711, 0], ["Li", "2a", 0, 0.6744, 0], ["Li", "2b", 0, 0.8041, 0.5], ["Gd", "2b", 0, 0.4706, 0.5], ["Os", "2b", 0, 0.1406, 0.5], ["O", "4c", 0.2062, -0.0065, 0.7357], ["O", "4c", 0.2355, 0.145, 0.2647], ["O", "4c", 0.2229, 0.2864, 0.7349]], "relaxed_in": "r²SCAN", "starting_structure": "a calculated one from the Open Quantum Materials Database"}, "values": {"refractive_index_at_long_wavelengths": 2.05, "electronic_permittivity": 4.19, "refractive_index_at_589_nm": 2.12, "refractive_index_at_589_nm_by_polarisation": {"perpendicular to the ab plane": 2.07, "along a": 2.13, "along b": 2.15}, "birefringence_at_long_wavelengths": 0.086, "birefringence_at_589_nm": 0.086, "abbe_number": 17, "onset_of_direct_absorption_at_1_per_μm_eV": 2.92, "onset_above_band_gap_eV": 0.1, "onset_of_direct_absorption_at_10_per_μm_eV": 4.33, "direct_absorption_at_589_nm_per_μm": 0, "efficiency_of_an_ideal_solar_cell_0.5_μm_thick_by_direct_absorption_percent": 3.9}, "ground_state": {"method": "r²SCAN", "program": "dft", "energy_above_hull_meV_per_atom": 40, "magnetic_order": "antiferromagnetic"}, "notes_on_the_results": {"notes": ["Every transition is moved up by 1.27 eV, which makes the least direct gap 2.84 eV, as in HSE06. That is also its band gap, to within 0.02 eV.", "The transition across r²SCAN's least direct gap is forbidden or nearly so: its Kane energy 2|p|²/m is under 0.01 eV. No transition at that point up to 3.0 eV higher has a mean Kane energy of 1 eV.", "Some polarisation reaches 1 per μm at 2.89 eV, and at 3.11 eV all of them do, a spread of 0.22 eV. The first polarisation lies at 11° from a and the last along b, 90° apart.", "Up to 10 eV, the mean ε₂, smoothed by 0.1 eV, has peaks of 0.73 at 3.2 eV, 4.3 at 4.6 eV and 5.5 at 8.2 eV.", "Sunlight (AM1.5G) offers 2.9 mA/cm² above the band gap of 2.82 eV, of which a film 500 nm thick on a mirror, with no reflection at its front, absorbs 1.7. With only the radiative loss of a perfect absorber with that gap, a film's efficiency would be 3.9%.", "The remaining notes are on the crystal's structure and ground state.", "Without a U, the gap in r²SCAN of a compound with moments on an open d shell can be several times too narrow."]}, "run_times": {"this_property": ["HSE06 single point with band energies (24 atoms, 30 k-points, bands at 6 k-points, spin-polarised): 1.7 min on 16 vCPUs (Intel Xeon).", "r²SCAN single point with independent-particle optics (24 atoms, 144 k-points, 177 bands, k·p interpolation between the k-points, spin-polarised): 1.7 min on 16 vCPUs (Intel Xeon).", "r²SCAN single point with independent-particle optics (24 atoms, 144 k-points, 1 k-point for the optics, 66 empty bands, spin-polarised): 2.0 min on 16 vCPUs (Intel Xeon).", "Together these used 88 vCPU-minutes."]}}